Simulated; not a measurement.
{"formula": "ZrV2Ga4", "space_group": "I4/mmm", "property": "magnetic ground state among collinear orders", "method": {"name": "r²SCAN", "program": "dft", "known_error": "On metals of V to Ni other than oxides and halides in our tests, it told rightly whether a magnet has a net moment or is an antiferromagnet in 82 of 96, made strong magnets' net moments 14% too large on average, and gave moments to 13 of 22 that have no magnetic order."}, "notes": ["The moments are spins alone, and a site's is that within a sphere whose radius is about 0.4 of its atom's shortest bond."], "caution": "Some of these results are doubtful; see the notes after them.", "values": {"magnetic_order": "antiferromagnetic", "kind_of_order_is_decided_in_this_method": true, "net_moment_μB_per_formula_unit": 0.0, "site_moments_μB": {"V": [1.43, -1.43]}, "list_of_orders": [{"order": "the ground state's order (spins opposed in all of the V–V pairs at 2.58 Å and none at 4.55 Å)", "energy_meV_per_magnetic_atom": -98}, {"order": "spins opposed in all of the V–V pairs at 2.58 Å and half at 4.55 Å (1.0 μB on V)", "energy_meV_per_magnetic_atom": -34}, {"order": "spins opposed in all of the V–V pairs at 2.58 Å and all at 4.55 Å (0.4 μB on V)", "energy_meV_per_magnetic_atom": -2.4}, {"order": "no moments", "energy_meV_per_magnetic_atom": 0}]}, "structure": {"cell": {"a": 6.453, "c": 5.219}, "sites": [["Zr", "2a", 0, 0, 0], ["V", "4d", 0, 0.5, 0.25], ["Ga", "8h", 0.3032, 0.3032, 0]], "relaxed_in": "r²SCAN", "starting_structure": "a calculated one from the Materials Project"}, "ground_state": {"method": "r²SCAN", "program": "dft", "energy_above_hull_meV_per_atom": 0}, "notes_on_the_results": {"notes": ["By their coarse meshes of k-points, the list's energies can be several meV off.", "Spins are opposed in all of the V–V pairs at 2.61 Å. The spins form alternating (001) layers, 2.6 Å apart. Only some starts reach its moments, and DFT often gives such a metal moments that the real one lacks, so this one's may not be real.", "This is the lowest state found from ten collinear starts. The list's distances and energies, per V, are from rougher runs with fewer k-points, on the structure relaxed from parallel spins. With the two compared states relaxed and with the full k-points, this state lies 106 meV per V below the state without moments."]}}